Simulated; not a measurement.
{"formula": "Na3Nd(BO3)2", "space_group": "P2_1/c", "property": "elastic stiffness", "method": {"name": "r²SCAN, from the stresses under strains of about 1% with the atoms relaxed, at 0 K", "program": "our DFT code", "known_error": "In our tests of r²SCAN on semiconductors and insulators without moments, the bulk modulus was typically 6% from the measured one (167 crystals), and the shear modulus 4%, mostly too high (57)."}, "notes": ["The constants are the independent ones, in Voigt's notation, with x along a and y in the plane of a and b.", "The first three moduli are a polycrystal's, as Hill's means of Reuss's and Voigt's bounds, and they give the sound speeds and the Debye temperature. The hydrostatic bulk modulus is a single crystal's, in the limit of zero pressure. The minimum conductivity is Cahill's estimate of what vibrations alone would carry in the same solid fully disordered, at high temperature, and isn't the crystal's.", "An elastically stable crystal can still have unstable vibrations.", "With 4f held in the core, any softening from those electrons' order or their response to a strain is left out. In our tests on 19 such crystals of trivalent lanthanides, eight of them elements, the bulk modulus was typically 4% from the measured one.", "The remaining notes are on the crystal's structure and ground state.", "Nd is calculated as trivalent, with its 4f electrons held in the core, so their moment and levels are left out. Its PAW file is pslibrary's, regenerated with an added f projector that was set by agreement with VASP.", "The gap in r²SCAN is usually too narrow, but the 4f levels that are left out, above all Pr's and Tb's, can really lie inside a wide gap, and make the real one narrower still."], "values": {"bulk_modulus_GPa": 68.2, "shear_modulus_GPa": 30.8, "young_modulus_GPa": 80.2, "poisson_ratio": 0.3, "elastically_stable": true, "elastic_constants_GPa": {"C11": 171, "C12": 31.6, "C13": 42.1, "C22": 103, "C23": 54.5, "C33": 102, "C44": 35.3, "C55": 27.9, "C66": 21.2, "C15": -14.5, "C25": -5.0, "C35": -7.2, "C46": -6.3}, "density_g_per_cm3": 3.74, "hydrostatic_bulk_modulus_GPa": 66.2, "bulk_modulus_bounds_GPa": [66.2, 70.2], "shear_modulus_bounds_GPa": [28.2, 33.4], "universal_anisotropy_index": 0.98, "bulk_over_shear_modulus": 2.22, "young_moduli_along_x_y_z_GPa": [148, 73.2, 68.4], "linear_compressibilities_along_x_y_z_per_TPa": [3.8, 5.88, 5.43], "longitudinal_sound_speed_km_per_s": 5.41, "transverse_sound_speed_km_per_s": 2.87, "mean_sound_speed_km_per_s": 3.21, "debye_temperature_K": 414, "minimum_lattice_thermal_conductivity_W_per_m_K": 1.2}, "measured": ["Measured: density 3.7 g/cm³ (monoclinic, single crystal)."], "structure": {"cell": {"a": 6.624, "b": 8.756, "c": 12.047, "beta": 122.68}, "sites": [["Na", "4e", 0.0799, 0.1843, 0.1051], ["Na", "4e", 0.0811, 0.06, 0.3894], ["Na", "4e", 0.3236, 0.7323, 0.8427], ["Nd", "4e", 0.4868, 0.6157, 0.6442], ["B", "4e", 0.0826, 0.1012, 0.8618], ["B", "4e", 0.3651, 0.5672, 0.1237], ["O", "4e", 0.1129, 0.6028, 0.6286], ["O", "4e", 0.1229, 0.2169, 0.7982], ["O", "4e", 0.2468, 0.5197, 0.4118], ["O", "4e", 0.2895, 0.081, 0.6158], ["O", "4e", 0.3123, 0.6513, 0.015], ["O", "4e", 0.4913, 0.6358, 0.2477]], "relaxed_in": "r²SCAN", "starting_structure": "a measured one from the Crystallography Open Database"}, "ground_state": {"method": "r²SCAN", "program": "our DFT code", "energy_above_hull_meV_per_atom": 0, "magnetic_order_without_4f_moments": "none"}, "run_times": {"this_property": ["Our DFT code, r²SCAN relaxation in a fixed cell for the elastic constants, 9 runs (48 atoms, 36 k-points): from 16 s (3 steps) to 90 s (5 steps) on 16 vCPUs, summing to 5.9 min."]}}